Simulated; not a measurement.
{"formula": "Ba4Ag2N", "space_group": "I4/mmm", "property": "optical response and colour of a metal", "method": {"name": "r²SCAN", "program": "dft", "known_error": "In our tests on 21 metals, its reflectance near 633 nm missed the measured one by 4 percentage points in the median, but by 19 to 28 in copper, TiN and AuAl₂, and in an earlier test by 38 in VN."}, "notes": ["The spectrum is that of independent particles, without local fields or spin–orbit coupling. The free electrons' damping isn't calculated, but taken as 0.1 eV. The transitions between bands are smeared by 0.1 eV, and their lifetimes, which would smooth peaks and dips, are left out.", "A reflectance is a flat surface's at normal incidence, and the colour is that of its mirror reflection in daylight. They and ε are means over polarisations. The film is free-standing and has that mean ε, and the sunlight is AM1.5G. The sphere is far smaller than the wavelength, and a value for a range is a mean over photon energy. The dip is the lowest clear local minimum from 390 to 750 nm, and its place is only rough.", "r²SCAN puts the filled d bands of Ag too high, so any transitions from them begin too low, in a true metal by some tenths of an eV.", "The lowest plasmon is taken as the first energy at which ε₁ rises through zero with an ε₂ under 2, or under 5 if that zero is sharp. The strongest peak of energy loss can lie far higher."], "structure": {"cell": {"a": 5.535, "c": 16.724}, "sites": [["Ba", "4c", 0, 0.5, 0], ["Ba", "4e", 0, 0, 0.1634], ["Ag", "4e", 0, 0, 0.3666], ["N", "2a", 0, 0, 0]], "relaxed_in": "r²SCAN", "starting_structure": "a calculated one from the Alexandria database"}, "values": {"unscreened_plasma_energy_of_free_electrons_eV": 2.28, "least_unscreened_plasma_energy_over_polarisations_eV": 1.62, "polarisation_of_plasmon_and_onset": "across c", "lowest_plasmon_eV": 3.87, "interband_onset_eV": null, "width_of_clear_window_above_plasmon_eV": 0.0, "reflectance_percent": {"450 nm": 37, "550 nm": 27, "633 nm": 35, "650 nm": 35}, "permittivity_at_633_nm": {"ε1": 2.2, "ε2": 7.3}, "dip_in_reflectance": {"wavelength_nm": 530, "reflectance_percent": 26}, "interband_ε2": {"0.5 eV": 40, "0.75 eV": 25, "1 eV": 14, "1.25 eV": 5.8, "1.5 eV": 3.4, "2 eV": 7.4, "3 eV": 7.1, "5 eV": 3.3}, "colour_CIELAB": {"L*": 62, "a*": 12, "b*": -9, "C*": 15}, "sunlight_absorbed_by_an_opaque_piece_percent": 56, "daylight_through_a_10_nm_film_percent": 53, "width_of_hyperbolic_range_eV": 0.07, "absorption_of_a_small_sphere_in_water_um2_per_um3": {"400 to 700 nm": 25, "700 to 1350 nm": 16}, "mean_interband_ε2_from_800_to_2500_nm": 16}, "ground_state": {"method": "r²SCAN", "program": "dft", "energy_above_hull_meV_per_atom": 87, "magnetic_order": "none"}, "notes_on_the_results": {"notes": ["The free electrons' plasma energy is 2.28 eV (2.5 across c and 1.6 along c). The plasmon is given for light polarised across c, where the crystal conducts best. That polarisation's ε₁ first rises through zero at 1.57 eV, but with an ε₂ of 4.3 that is too damped to count as a plasmon. With such a loss a zero counts only if its width is under a fifth of its energy, and this one's width is 0.61 eV. The lowest zero that is sharp, or has little loss, is the plasmon at 3.87 eV. By axis, the lowest plasmons are: 3.87 eV (a zero at 1.57 eV is too damped) across c and 3.65 eV (a zero at 0.31 eV is too damped) along c.", "Up to 8 eV, the mean ε₂ of the transitions between bands has local peaks of 7.3 at 2.0 eV, 8.9 at 2.8 eV, 3.8 at 5.2 eV and 3.7 at 6.4 eV. For light polarised across c, the ε₂ of the transitions between bands is already over 1 at 0.3 eV, the lowest energy that is looked at, so no onset is given. It is over 1 at the plasmon, so no clear window, in which it would stay under 1, opens there.", "At 633 nm, by axis, ε is −0.21 + 5.2i across c and 7.0 + 12i along c. Depending on the polarisation, it reflects 33% across c and 39% along c, a contrast of 6 points.", "Between 0.5 and 5 eV, a small sphere of it in water absorbs with its most prominent peak at 3.40 eV, where its cross-section for each volume is 70 μm² per μm³ and ε is −1.2 + 2.9i for the polarisation that absorbs most. The sphere's plasmon needs ε₁ near −3.5 and a small ε₂.", "From 1.37 eV to 1.44 eV the crystal is hyperbolic: ε₁ is negative for one polarisation and positive for another, and in both larger in size than ε₂. The loss matters least at 1.40 eV, where ε is −4.8 + 3.4i across c and 4.3 + 3.0i along c. Its lower end is set by the positive ε₁, and just beyond it ε is 2.8 + 3.2i along c. Its upper end is set by the negative ε₁, and just beyond it ε is −3.1 + 3.2i across c."]}, "run_times": {"this_property": ["r²SCAN single point with independent-particle optics (7 atoms, 243 k-points, 130 bands, k·p interpolation between the k-points): 72 s on 4 vCPUs (Intel Xeon)."]}}